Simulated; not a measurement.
{"formula": "Sr3ScIn12", "space_group": "P4/mmm", "property": "Bader charges", "method": {"name": "r²SCAN, with Bader's analysis of the density", "program": "our DFT code", "known_error": "In our tests on over 100 crystals, our DFT code's and VASP's mean charges of an element differed by 0.01 e in the median, and by about 0.3 e at most, in perchlorates, where our DFT code's match a calculation with all the electrons."}, "notes": ["Sites are numbered by element in the order of the structure's list, and are given only where an element's atoms differ by 0.05 e or more.", "A Bader charge is not an oxidation state: in a salt it's usually smaller, and in an alloy it also counts how the atoms share the space.", "Our own script averages the atoms' charges, and gives any maximum of the density on a bond between two like atoms of a non-metal or metalloid to those atoms.", "Electrons between the atoms, as in an electride, count as an atom's unless the density has a maximum there."], "structure": {"cell": {"a": 4.75, "c": 18.924}, "sites": [["Sr", "1a", 0, 0, 0], ["Sr", "2g", 0, 0, 0.2613], ["Sc", "1b", 0, 0, 0.5], ["In", "1c", 0.5, 0.5, 0], ["In", "1d", 0.5, 0.5, 0.5], ["In", "2h", 0.5, 0.5, 0.2517], ["In", "4i", 0, 0.5, 0.1299], ["In", "4i", 0, 0.5, 0.3882]], "relaxed_in": "r²SCAN", "starting_structure": "a calculated one from the Alexandria database"}, "values": {"mean_charges_e": {"Sr": 1.25, "Sc": 1.38, "In": -0.43}, "charges_of_unlike_sites_e": {"In1": -0.4, "In2": -0.38, "In3": -0.42, "In4": -0.4, "In5": -0.47}, "mean_basin_volumes_Å3": {"Sr": 19.1, "Sc": 14.0, "In": 29.6}}, "ground_state": {"method": "r²SCAN", "program": "our DFT code", "energy_above_hull_meV_per_atom": 80, "magnetic_order": "none"}, "run_times": {"this_property": ["Our DFT code, r²SCAN single point with Bader charges (16 atoms, 256 k-points): 30 s on 16 vCPUs (Intel Xeon)."]}}